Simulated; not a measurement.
{"material": "amorphous SiO₂/largely crystalline HfO₂ with an oxide layer of 75% Na and 25% Ti", "family": "dipole layers between amorphous silica and largely crystalline hafnia", "design": {"dopant": "Ti", "codopant": "Na", "share": 75}, "added_cations_1e14_per_cm2": {"Na": 5.44, "Ti": 1.81}, "method": "Learned potentials made this structure. NEP89 quenched the two films, and PET-MAD relaxed them, and then, with every mass set to 25 u, melted the middle of the stack at 5000 K, held it at 3200 K for 4.5 ps, cooled it to 1400 K in 9 ps and then to 100 K, and relaxed it. r²SCAN at 500 eV (PAW, Γ point, dipole correction) then relaxed it for up to 12 steps, towards 0.12 eV/Å. Atoms tagged 0 stayed where the potentials put them, and those tagged 2 moved as one body. The undoped stacks' and crystalline oxides' values were calculated beforehand in the DFT code, with the same PAW files. A threshold shift is the vacuum step of a blank, which is the same stack with a layer of HfO₂, less this stack's.", "check_against_measurements": "This method missed its check: for six elements, differences between mean shifts were 0.32 V off, where 0.25 was allowed and predicting no change gives 0.44. That supports a large change's direction, and not its size. The other quantities are unchecked. No measured shift was compared for Na. Measured with Ti alone, in other stacks: about +0.25 V for 1 nm of its oxide (Maeng et al., Applied Physics Letters 96, 082905, 2010).", "limits": "There is no silicon channel, gate metal or fixed charge, and the layer was put at the interface by hand. The potentials have no explicit long-range electrostatics. PET-MAD's energies favour large dipoles more than r²SCAN's do, so it probably exaggerates differences between layers. The slab's free faces can set its gap. The melt's height is fixed by an assumed volume for each oxide, which the added thickness mostly repeats.", "note": "This is one small glass. Its step scatters from glass to glass by 0.6 to 1.2 V, depending on the layer, so only the mean of many is a prediction. A state's shares are as the DFT code divides it among the atoms, and another division would give other shares.", "zero_of_the_shifts": "The blank only adds HfO₂ to HfO₂, which should shift nothing, yet its vacuum step lies 0.26 ± 0.05 V from that of the stack with no layer, for an unknown cause. So the zero of these shifts is unsure by about that much, and those from the blank were mostly more negative than the measured ones.", "threshold_shift_of_all_cells_V": {"mean": -1.309, "standard_error": 0.075, "cells": 128, "mean_from_the_stack_with_no_layer": -1.045}, "r2SCAN": {"vacuum_step_hafnia_less_silica_eV": -1.115, "slab_gap_eV": 2.093, "highest_filled_state_shares": {"O": 0.94, "Si": 0.05, "Hf": 0.0, "Na": 0.01, "Ti": 0.0}, "lowest_empty_state_shares": {"O": 0.21, "Si": 0.01, "Hf": 0.03, "Na": 0.0, "Ti": 0.75}, "threshold_shift_V": -0.251, "largest_force_left_eV_per_angstrom": 0.074, "dopants": {"Na": {"effective_coordination_number": 3.95, "oxygen_bond_angstrom": 2.372, "share_of_its_oxygens_on_Si": 0.41, "share_of_its_oxygens_on_Hf": 0.68}, "Ti": {"effective_coordination_number": 3.88, "oxygen_bond_angstrom": 1.826, "share_of_its_oxygens_on_Si": 0.5, "share_of_its_oxygens_on_Hf": 0.5}}, "Si_O_Si_bridges": 44, "oxygens_on_one_Si": 8, "O_O_bonds": 0}, "structure_from_the_learned_potentials": {"cell_angstrom": [10.5, 10.5, 29.0], "elements": "O O O O O Si Si O Si Si Si Si O O O O O O Si O O O Si O Si Si O Si Si O O O O O O Si O O O O Si O O O O Si Si Si O O O Si Si Si O O O O O O O Si O O O Si O O Si Si O O Hf O O O Hf Hf O O O O Hf O O Hf O O Hf O Hf O O O Hf O O O O O Hf Hf O O O O O O O Hf O O O O O O O Hf Hf Hf Hf O O O O O Hf O O Hf Hf O O Hf Hf O O Hf Hf O Hf Hf O O O Na O Na Ti O Na O Na Na O O O Ti Na", "tags": "000111011101001011000011101100111010001100010100101011000010011110001111122112112121112111222211122221122222211211121122211122222212112112111221111111111111111", "positions_angstrom": [[0.65, 7.372, 8.926], [7.923, 1.244, 9.155], [8.606, 9.774, 6.142], [0.233, 1.244, 13.999], [4.025, 8.678, 14.832], [8.356, 7.057, 11.809], [7.054, 9.508, 6.585], [6.776, 6.924, 11.474], [7.931, 2.86, 9.492], [5.524, 6.079, 12.012], [3.577, 5.791, 7.517], [4.221, 10.152, 14.171], [9.646, 9.429, 8.45], [1.666, 3.479, 5.59], [9.151, 7.773, 10.608], [0.365, 2.667, 7.688], [2.212, 5.175, 11.68], [4.405, 6.294, 10.856], [6.63, 6.561, 7.32], [2.725, 1.775, 7.212], [2.504, 6.864, 6.918], [7.392, 6.573, 8.765], [1.675, 1.43, 13.298], [1.356, 1.153, 11.731], [5.277, 3.25, 11.195], [6.426, 0.661, 8.893], [5.736, 0.127, 10.251], [9.138, 3.934, 12.159], [10.016, 9.482, 6.882], [9.395, 3.806, 5.818], [8.915, 3.285, 10.694], [8.822, 5.529, 12.157], [4.964, 9.893, 12.724], [0.58, 0.2, 6.699], [4.87, 1.866, 11.943], [1.262, 1.297, 7.702], [8.175, 3.65, 8.131], [7.003, 2.709, 5.891], [6.425, 3.062, 10.103], [3.922, 3.691, 10.456], [0.353, 3.848, 6.542], [1.536, 0.612, 9.13], [5.041, 6.431, 7.609], [3.286, 10.275, 10.826], [3.737, 4.37, 6.771], [4.964, 7.319, 14.869], [5.783, 1.675, 6.2], [3.136, 2.977, 6.206], [8.437, 3.082, 13.366], [4.432, 2.27, 5.473], [2.772, 0.362, 13.875], [7.929, 3.869, 6.544], [3.284, 5.174, 10.463], [1.707, 0.067, 10.607], [6.676, 9.743, 8.158], [6.801, 7.912, 6.415], [5.627, 1.62, 7.835], [6.175, 0.134, 5.759], [4.017, 6.23, 15.607], [0.434, 5.36, 7.158], [0.163, 8.031, 6.465], [10.234, 8.48, 9.651], [0.727, 9.276, 10.712], [5.725, 4.456, 12.215], [6.461, 7.613, 15.421], [0.928, 6.899, 7.371], [2.892, 5.455, 8.949], [7.207, 5.324, 6.433], [4.678, 0.321, 11.443], [1.63, 4.333, 12.963], [2.366, 2.929, 13.381], [1.582, 5.34, 14.235], [8.343, 8.629, 15.04], [1.527, 0.249, 21.514], [10.272, 8.354, 23.524], [3.275, 4.204, 19.61], [6.697, 7.892, 18.028], [3.275, 1.666, 21.997], [2.897, 3.66, 16.33], [10.337, 9.46, 19.096], [6.776, 0.296, 23.469], [1.56, 1.279, 17.812], [10.273, 6.914, 22.0], [6.808, 6.769, 19.883], [1.113, 3.757, 18.493], [10.258, 2.41, 17.977], [5.023, 8.029, 21.71], [3.188, 9.49, 19.173], [1.544, 0.041, 19.412], [5.154, 6.69, 17.904], [5.024, 9.502, 23.099], [8.535, 5.5, 21.514], [3.274, 0.296, 23.47], [8.521, 8.026, 21.712], [3.24, 2.777, 18.236], [3.296, 1.449, 19.851], [8.352, 1.17, 17.903], [6.77, 8.355, 23.527], [5.024, 2.78, 21.707], [6.775, 5.545, 23.469], [5.024, 4.251, 23.097], [1.668, 5.522, 19.388], [1.774, 6.209, 17.379], [10.277, 5.545, 23.474], [3.274, 5.547, 23.472], [3.275, 8.356, 23.525], [8.535, 0.249, 21.514], [1.526, 5.499, 21.515], [10.276, 0.294, 23.472], [8.411, 5.492, 19.389], [10.215, 1.456, 19.844], [8.524, 2.777, 21.712], [3.254, 6.683, 19.885], [10.3, 6.334, 19.77], [5.049, 3.864, 17.927], [1.523, 8.027, 21.713], [6.951, 2.447, 16.244], [4.998, 5.39, 19.374], [3.272, 6.916, 21.999], [6.772, 6.916, 22.0], [1.524, 9.501, 23.099], [5.104, 1.41, 17.874], [6.747, 1.433, 19.895], [8.221, 6.531, 17.693], [5.029, 0.253, 21.514], [10.276, 3.104, 23.521], [8.524, 9.5, 23.099], [6.772, 3.106, 23.523], [1.527, 2.777, 21.71], [1.526, 4.25, 23.099], [8.587, 10.425, 19.447], [3.276, 3.105, 23.524], [6.863, 9.358, 19.532], [6.786, 2.793, 18.35], [6.773, 1.667, 21.998], [8.749, 3.799, 18.287], [5.404, 9.486, 17.495], [8.527, 4.251, 23.099], [4.984, 10.468, 19.317], [5.167, 0.581, 15.052], [6.618, 0.433, 16.466], [10.275, 1.664, 21.997], [5.025, 5.502, 21.513], [9.826, 2.735, 15.985], [6.747, 4.282, 19.716], [4.934, 2.97, 15.277], [8.555, 7.955, 13.116], [10.251, 7.694, 17.639], [2.471, 5.326, 15.942], [0.198, 3.837, 12.485], [8.514, 4.771, 16.121], [7.908, 9.268, 16.968], [0.494, 7.398, 13.575], [3.416, 7.993, 17.563], [8.146, 0.238, 14.863], [10.001, 7.909, 15.457], [5.043, 6.716, 13.374], [9.115, 1.849, 14.629], [5.962, 8.027, 9.622]]}, "structure_after_r2SCAN": {"cell_angstrom": [10.5, 10.5, 29.0], "elements": "O O O O O Si Si O Si Si Si Si O O O O O O Si O O O Si O Si Si O Si Si O O O O O O Si O O O O Si O O O O Si Si Si O O O Si Si Si O O O O O O O Si O O O Si O O Si Si O O Hf O O O Hf Hf O O O O Hf O O Hf O O Hf O Hf O O O Hf O O O O O Hf Hf O O O O O O O Hf O O O O O O O Hf Hf Hf Hf O O O O O Hf O O Hf Hf O O Hf Hf O O Hf Hf O Hf Hf O O O Na O Na Ti O Na O Na Na O O O Ti Na", "tags": "000111011101001011000011101100111010001100010100101011000010011110001111122112112121112111222211122221122222211211121122211122222212112112111221111111111111111", "positions_angstrom": [[0.65, 7.372, 8.926], [7.923, 1.244, 9.155], [8.606, 9.774, 6.142], [0.294, 1.4, 14.066], [4.002, 8.78, 14.854], [8.392, 7.121, 11.847], [7.054, 9.508, 6.585], [6.793, 7.037, 11.572], [7.975, 2.86, 9.5], [5.52, 6.168, 12.018], [3.577, 5.791, 7.517], [4.222, 10.251, 14.185], [9.646, 9.429, 8.45], [1.666, 3.479, 5.59], [9.143, 7.854, 10.622], [0.365, 2.667, 7.688], [2.318, 5.244, 11.694], [4.481, 6.342, 10.78], [6.63, 6.561, 7.32], [2.725, 1.775, 7.212], [2.504, 6.864, 6.918], [7.392, 6.573, 8.765], [1.7, 1.537, 13.293], [1.327, 1.209, 11.743], [5.334, 3.316, 11.228], [6.426, 0.661, 8.893], [5.739, 0.156, 10.26], [9.202, 3.996, 12.092], [10.016, 9.482, 6.882], [9.395, 3.806, 5.818], [9.029, 3.282, 10.644], [8.828, 5.568, 12.063], [4.997, 9.971, 12.759], [0.58, 0.2, 6.699], [4.916, 1.929, 11.965], [1.262, 1.297, 7.702], [8.175, 3.65, 8.131], [7.003, 2.709, 5.891], [6.506, 3.1, 10.17], [4.003, 3.735, 10.433], [0.353, 3.848, 6.542], [1.536, 0.612, 9.13], [5.041, 6.431, 7.609], [3.293, 10.36, 10.874], [3.737, 4.37, 6.771], [4.941, 7.411, 14.827], [5.783, 1.675, 6.2], [3.136, 2.977, 6.206], [8.477, 3.161, 13.289], [4.432, 2.27, 5.473], [2.777, 0.448, 13.856], [7.929, 3.869, 6.544], [3.352, 5.21, 10.449], [1.711, 0.114, 10.628], [6.676, 9.743, 8.158], [6.801, 7.912, 6.415], [5.627, 1.62, 7.835], [6.175, 0.134, 5.759], [4.061, 6.287, 15.602], [0.434, 5.36, 7.158], [0.163, 8.031, 6.465], [10.254, 8.5, 9.658], [0.764, 9.296, 10.707], [5.725, 4.546, 12.247], [6.451, 7.712, 15.295], [0.928, 6.899, 7.371], [2.892, 5.455, 8.949], [7.207, 5.324, 6.433], [4.702, 0.388, 11.468], [1.678, 4.45, 12.97], [2.406, 3.032, 13.38], [1.6, 5.479, 14.227], [8.29, 8.867, 15.03], [1.409, 0.582, 21.573], [10.153, 8.688, 23.583], [3.124, 4.521, 19.707], [6.588, 8.177, 18.099], [3.156, 1.999, 22.056], [2.777, 3.849, 16.373], [10.214, 9.774, 19.173], [6.657, 0.629, 23.528], [1.43, 1.578, 17.884], [10.154, 7.248, 22.059], [6.702, 7.085, 19.939], [0.987, 4.062, 18.532], [10.129, 2.704, 18.009], [4.904, 8.362, 21.769], [3.064, 9.805, 19.214], [1.423, 0.344, 19.478], [5.042, 6.986, 17.947], [4.905, 9.835, 23.158], [8.416, 5.834, 21.574], [3.155, 0.63, 23.529], [8.402, 8.36, 21.772], [3.07, 3.092, 18.331], [3.18, 1.756, 19.912], [8.224, 1.425, 17.936], [6.651, 8.688, 23.586], [4.905, 3.113, 21.766], [6.657, 5.878, 23.528], [4.906, 4.585, 23.156], [1.554, 5.844, 19.429], [1.762, 6.449, 17.382], [10.158, 5.879, 23.533], [3.156, 5.88, 23.531], [3.156, 8.69, 23.584], [8.416, 0.582, 21.574], [1.408, 5.832, 21.574], [10.158, 0.628, 23.531], [8.298, 5.788, 19.437], [10.084, 1.783, 19.893], [8.406, 3.111, 21.771], [3.129, 7.005, 19.93], [10.185, 6.644, 19.81], [4.879, 4.148, 18.032], [1.405, 8.36, 21.772], [6.78, 2.751, 16.32], [4.865, 5.7, 19.436], [3.154, 7.25, 22.058], [6.653, 7.249, 22.059], [1.406, 9.835, 23.158], [5.007, 1.677, 17.928], [6.641, 1.749, 19.959], [8.101, 6.805, 17.737], [4.91, 0.586, 21.573], [10.157, 3.438, 23.58], [8.406, 9.834, 23.158], [6.654, 3.439, 23.582], [1.408, 3.111, 21.769], [1.408, 4.584, 23.158], [8.475, 10.754, 19.536], [3.158, 3.438, 23.583], [6.768, 9.676, 19.577], [6.638, 3.088, 18.408], [6.655, 2.001, 22.058], [8.63, 4.076, 18.349], [5.297, 9.764, 17.554], [8.409, 4.584, 23.158], [4.868, 10.766, 19.373], [5.126, 0.722, 15.067], [6.532, 0.705, 16.519], [10.157, 1.997, 22.056], [4.907, 5.835, 21.572], [9.704, 2.947, 16.002], [6.622, 4.602, 19.751], [4.756, 3.144, 15.32], [8.656, 7.977, 13.172], [10.138, 7.996, 17.692], [2.446, 5.522, 15.968], [0.258, 3.954, 12.455], [8.14, 4.883, 16.151], [7.741, 9.487, 16.915], [0.507, 7.591, 13.732], [3.327, 8.322, 17.562], [8.1, 0.482, 14.865], [9.98, 8.325, 15.526], [4.896, 6.827, 13.315], [9.156, 2.006, 14.606], [6.04, 8.051, 9.657]]}, "run_times": ["melt and quench of 2 cells with the learned potential PET-MAD, 64 runs (159 atoms): 2,550 to 6,234 s each on 4 vCPUs (AMD EPYC, Intel Xeon).", "r²SCAN relaxation, 128 runs (159 atoms): 99 to 938 s each on 16 vCPUs (AMD EPYC, Intel Xeon).", "HSE06 single point, 4 runs (159 atoms): 542 to 815 s each on 16 vCPUs (AMD EPYC, Intel Xeon)."]}